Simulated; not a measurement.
{"formula": "ScIn(BO3)2", "space_group": "R-3", "property": "point defect", "of": {"defect": "B vacancy"}, "method": {"name": "r²SCAN supercell at one k-point, searched from several starting structures in PBEsol, corrected for its size, and set against HSE06's band edges", "program": "VASP 6.6.1, with our DFT code for the band edges and the permittivity, and pydefect 0.10.1 for the correction"}, "notes": ["Charges from +3 to −3 were calculated, in a supercell of 80 atoms whose images lie 9.6 Å apart. There, at one mean-value k-point, away from Γ, VASP relaxed 36 defect structures with PBEsol, and then, with r²SCAN, the best at each charge that the defect held. A relaxation stops, often at its first step in the second functional, once it is predicted to gain under 4 meV more in the first or 8 meV in the second, and that gain is counted. One that runs out of steps may have up to 50 meV left. The size correction (after Kumagai and Oba) uses a static permittivity of 10.4 to 10.9 by axis.", "The remaining notes are on the crystal's structure and ground state.", "The gap in r²SCAN is typically 20 to 30% too narrow, by our tests."], "caution": "Some of these results are doubtful; see the notes after them.", "structure": {"cell": {"a": 4.804, "c": 15.387}, "sites": [["Sc", "3a", 0, 0, 0], ["In", "3b", 0, 0, 0.5], ["B", "6c", 0, 0, 0.2503], ["O", "18f", 0.0084, 0.2907, 0.7493]], "relaxed_in": "r²SCAN", "starting_structure": "a calculated one, made by putting other elements into a structure from the Materials Project or the Crystallography Open Database and relaxing it with the learned potential PET-OMat"}, "values": {"host_band_gap_eV": 5.97, "stable_charges": [2, 1, -1, -2, -3], "transition_levels": [{"charges": "+2/+1", "above_valence_band_eV": 1.21, "below_conduction_band_eV": 4.76}, {"charges": "+1/-1", "above_valence_band_eV": 2.51, "below_conduction_band_eV": 3.47}, {"charges": "-1/-2", "above_valence_band_eV": 2.75, "below_conduction_band_eV": 3.22}, {"charges": "-2/-3", "above_valence_band_eV": 3.19, "below_conduction_band_eV": 2.78}], "formation_energy_with_fermi_level_at_valence_band_top_eV": {"+3": 1.47, "+2": 1.31, "+1": 2.52, "0": 5.15, "-1": 7.54, "-2": 10.29, "-3": 13.48}, "formation_energy_with_fermi_level_in_mid_gap_eV": 4.32, "growth_for_these_energies": {"favours_the_defect": "most", "chemical_potentials_from_elements_at_0_K_eV": {"B": -5.1}, "in_equilibrium_with": ["O₂ gas at 1000 K and 1 bar", "solid InBO₃ from the Materials Project", "solid Sc₂O₃ from the Materials Project"]}, "opposite_growth": {"chemical_potentials_from_elements_at_0_K_eV": {"B": -1.48}, "in_equilibrium_with": ["elemental In", "solid InBO₃ from the Materials Project", "solid Sc₃B₅O₁₂ from the Materials Project"], "adds_to_formation_energy_eV": 3.62}, "unpaired_electrons": {"+2": 1, "+1": 0, "-1": null, "-2": 1, "-3": 0}, "capture_of_a_carrier": {"charge_before": -3, "captures": "hole", "zero_phonon_line_eV": 3.19, "relaxation_energy_eV": 0.84, "mean_phonon_energy_meV": 63, "huang_rhys_factor": 13.4, "classical_barrier_to_nonradiative_capture_eV": 1.65, "emission_peak_if_radiative_eV": 2.36, "emission_width_at_300_K_eV": 0.59}}, "ground_state": {"method": "r²SCAN", "program": "our DFT code", "energy_above_hull_meV_per_atom": 0, "magnetic_order": "none"}, "notes_on_the_results": {"notes": ["Aligned by the mean electrostatic potential, HSE06's valence-band top lies 0.82 eV below r²SCAN's, and its conduction-band bottom 0.31 eV above r²SCAN's, whose gap is 4.85 eV with the supercell's settings. Unless it is said below, a deep level stays put while those edges move, so its depth changes by that edge's shift.", "The level (+1/−1) takes more than one electron at once (negative U), and there the charge 0 lies 0.13 eV higher.", "At a charge of −3, its 3 nearest O (at first 1.38 Å away) move about 0.25 Å outwards. At a charge of −2, with one unpaired electron and 85% of the atoms' spin on two O, its 3 nearest O (at first 1.38 Å away) move about 0.2 Å outwards. At a charge of −1, with two unpaired electrons and 91% of the atoms' spin on three O, its 3 nearest O (at first 1.38 Å away) move about 0.1 Å outwards. At a charge of +1, one O atom nearby moves 1.3 Å, into the empty site, and then has 2 O at 1.44 Å. At a charge of +2, with one unpaired electron and 93% of the atoms' spin on three O, one O atom nearby moves 1.3 Å, into the empty site, and then has 2 O at 1.35 Å.", "At a charge of −3 the defect can capture a hole from the valence-band top, which frees 3.19 eV. The atoms then move, by 1.6 amu^½ Å in mass-weighted distance, and give 0.84 eV to phonons, so the emission peaks at 2.36 eV. Of that relaxation, 0.42 eV is the correction for the cell's size, mostly for the ions' polarisation beyond it. The motion and its forces are only those within the cell. By the forces that set off that motion, the phonons' mean energy is 63 meV, and so the Huang–Rhys factor is 13. That makes the band 0.54 eV wide at half its height in the cold, and 0.59 eV at 300 K. The two states' parabolas cross 1.7 eV up, which is the classical barrier to capture without light. Any error in HSE06's gap passes into these energies. Stiff modes rule the phonons' mean energy, so the Huang–Rhys factor is a lower bound. The hole is taken from its band's edge, though by this method it first traps itself in this crystal, by 0.54 eV, which would lower the zero-phonon line by as much. In our tests in GaN, this method's emission peaks were 0.15 to 0.9 eV too low.", "At a charge of −1 or above, the vacancy's holes can bond the anions around it in many ways. So further starting structures brought those anions together, or moved one towards the empty site. The most promising new structures, if any, were also relaxed in r²SCAN, and count where it finds them clearly lower. A still lower one isn't ruled out. The spin isn't settled, since with no unpaired electrons the charge of −1 lies only about 0.04 eV higher than with two.", "O₂ is taken as no richer than at 1000 K and 1 bar, and all else is at 0 K. With the Fermi level less than 1.48 eV below the conduction-band bottom its energy is below zero, so it would form until it had pushed the Fermi level back.", "The size correction reaches 2.1 eV, so the energy at a charge of −3 is less sure. Each charge's spin was chosen at a k-point that splits degenerate levels, and in PBEsol unless another came close there, so a higher one may be the true one. Only the nearest neighbours are listed, so longer bonds may be left out. HSE06 often makes so wide a gap too narrow, by a few tenths of an eV or, in the widest, by over 2 eV, so levels may lie further from one edge or both than is given, and one just inside the true gap may be missed. The edges' error also passes into the formation energies of charged states, and of those with a shallow or localised carrier."], "on_the_method": {"known_error": "This sort of defect wasn't checked systematically, but donors' levels deeper than 0.1 eV were 0.4 eV from measured ones on average, and anion vacancies' 0.6 eV; formation energies were 0.5 eV off for Schottky and Frenkel pairs, nearly all in halides, and a like calculation of neutral oxygen vacancies was 0.8 eV off."}}, "run_times": {"this_property": ["Our DFT code, r²SCAN single point (10 atoms, 100 k-points): 7 s on 4 vCPUs (Intel Xeon Platinum 8488C).", "Our DFT code, HSE06 single point with band energies (10 atoms, 4×4×4 k-mesh, bands at 1 k-point): 16 s on 16 vCPUs (AMD EPYC).", "Our DFT code, r²SCAN single point with band energies (10 atoms, 196 k-points, bands at 4 k-points): 6 s on 4 vCPUs (Intel Xeon).", "Our DFT code, r²SCAN DFPT Γ-point phonons, permittivity and Born charges with their ground state (10 atoms, 100 k-points, further k-points of its own for the field's response): 15 s on 16 vCPUs (AMD EPYC).", "pydefect, finite-size charge corrections, 40 runs: 2 to 3 s each on 4 vCPUs, summing to 83 s.", "Its runs, timed or not, include those on the perfect crystal, and any on an element, but not those behind its hull of competing phases."]}}